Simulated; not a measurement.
{"formula": "K3Cr(CN)6", "space_group": "P2_1/c", "property": "refractive index and optical absorption", "method": {"name": "r²SCAN by independent particles, moved to HSE06's gap, without excitons, local fields, phonons or spin–orbit coupling", "program": "dft", "known_error": "We have no test on magnets, and in our tests on 54 other crystals with direct gaps over 1.2 eV, it missed the refractive index measured below the gap by 3% on average."}, "notes": ["In a magnet one shift for all transitions is crude, and those within an ion's own shell, which colour many such crystals, are missing.", "HSE06 can open a false gap in a magnetic chalcogenide, pnictide or intermetallic compound of V, Cr, Fe, Co or Ni that is really a metal, or make a real gap far too wide: in one of our tests three times the measured one.", "The onsets share the error of HSE06's gap. In our tests on 44 magnetic insulators of 3d metals, HSE06 missed the measured gap, mostly an edge of absorption, by 0.7 eV on average, and was usually too wide.", "The remaining notes are on the crystal's structure and ground state.", "r²SCAN can choose the wrong magnetic order, or give one to a crystal that really has none."], "caution": "The crystal's structure or ground state is in some doubt; see the notes after the results.", "values": {"refractive_index_at_long_wavelengths": 1.6, "electronic_permittivity": 2.56, "refractive_index_at_589_nm": 1.62, "refractive_index_at_589_nm_by_polarisation": {"perpendicular to the ab plane": 1.62, "along b": 1.62, "along a": 1.63}, "birefringence_at_long_wavelengths": 0.011, "birefringence_at_589_nm": 0.012, "abbe_number": 37, "onset_of_direct_absorption_at_1_per_μm_eV": 5.44, "onset_above_band_gap_eV": 0.81, "onset_of_direct_absorption_at_10_per_μm_eV": 5.6, "direct_absorption_at_589_nm_per_μm": 0, "efficiency_of_an_ideal_solar_cell_0.5_μm_thick_by_direct_absorption_percent": 0.0}, "measured": ["Measured: refractive index 1.5221 (at 589 nm, least principal value).", "Measured: refractive index 1.5379 (at 589 nm, greatest principal value).", "Measured: refractive index 1.5244 (at 589 nm, middle principal value)."], "structure": {"cell": {"a": 8.455, "b": 13.637, "c": 13.535, "beta": 128.56}, "sites": [["K", "4e", 0.107, 0.2394, 0.4799], ["K", "4e", 0.1458, 0.0025, 0.7717], ["K", "4e", 0.3341, 0.5009, 0.7101], ["Cr", "4e", 0.3951, 0.7434, 0.019], ["C", "4e", 0.167, 0.6599, 0.4639], ["C", "4e", 0.22, 0.6815, 0.8422], ["C", "4e", 0.2859, 0.6491, 0.0817], ["C", "4e", 0.373, 0.1473, 0.4188], ["C", "4e", 0.4344, 0.1893, 0.8082], ["C", "4e", 0.4868, 0.1562, 0.033], ["N", "4e", 0.0392, 0.6055, 0.4365], ["N", "4e", 0.1202, 0.6461, 0.7421], ["N", "4e", 0.2261, 0.6001, 0.1225], ["N", "4e", 0.2363, 0.0954, 0.3796], ["N", "4e", 0.3414, 0.146, 0.7134], ["N", "4e", 0.4156, 0.0979, 0.0577]], "relaxed_in": "r²SCAN", "starting_structure": "a measured one from the Crystallography Open Database"}, "ground_state": {"method": "r²SCAN", "program": "dft", "energy_above_hull_meV_per_atom": 158, "magnetic_order": "ferromagnetic", "kind_of_order_is_decided_in_this_method": false}, "notes_on_the_results": {"notes": ["Every transition is moved up by 1.34 eV, which makes the least direct gap 5.38 eV, as in HSE06. The band gap in HSE06 is 4.63 eV, and without a phonon or the flip of a spin nothing is absorbed between the two.", "The transition across r²SCAN's least direct gap, at Γ, is weak: its Kane energy 2|p|²/m is 0.25 eV, as a mean over polarisations. That is summed over the 2 transitions within about 0.03 eV of the lowest. The first transition at that point whose mean Kane energy is 1 eV or more lies 0.27 eV higher.", "Some polarisation reaches 1 per μm at 5.41 eV, and at 5.55 eV all of them do, a spread of 0.14 eV. The first polarisation lies at 6° from a and the last perpendicular to the ab plane, 86° apart.", "Up to 12 eV, the mean ε₂, smoothed by 0.1 eV, has 5 peaks, of which the lowest in energy and the most prominent are 1.9 at 5.7 eV, 2.3 at 6.5 eV, 3.9 at 7.7 eV and 3.6 at 8.7 eV.", "The remaining notes are on the crystal's structure and ground state.", "The crystal's relaxation began in space group P-1 with 64 atoms in the primitive cell, and ended within 0.03 Å of the higher symmetry of space group P2_1/c.", "The magnetic order is undecided, since the lowest states are too close to rank with confidence.", "Without a U, the gap in r²SCAN of a compound with moments on an open d shell can be several times too narrow."]}, "run_times": {"this_property": ["HSE06 single point with band energies (64 atoms, 4 k-points, bands at 6 k-points, spin-polarised): 2.8 min on 32 vCPUs (Intel Xeon).", "r²SCAN single point with independent-particle optics (64 atoms, 36 k-points, 18-point k-mesh for the optics, 452 bands, k·p interpolation between the k-points, spin-polarised): 8.7 min on 16 vCPUs (Intel Xeon).", "r²SCAN single point with independent-particle optics (64 atoms, 36 k-points, 1 k-point for the optics, 145 empty bands, spin-polarised): 6.9 min on 16 vCPUs (Intel Xeon).", "Together these used 5.7 vCPU-hours."]}}